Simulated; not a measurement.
{"formula": "Cr(SO4)F", "space_group": "C2/c", "property": "surface energy and band edges", "of": {"face": "(1 1 -1)", "termination": "O, with S at 1.47 Å, O at 1.74 Å and 2 O at 2.02 Å beneath it as cut"}, "method": {"name": "r²SCAN+U (U = 1 eV on Cr) on a slab, with HSE06 for the band edges that are marked so", "program": "dft", "known_error": "Magnets with a gap are untested, and on ten faces of other crystals ionisation energies were on average 0.8 eV too low in r²SCAN and 0.4 eV off in HSE06, and up to 1.7 and 1.1 too low. No slab in those tests had a U."}, "notes": ["The slab was started in the crystal's magnetic order, and no other was tried at the face.", "The band edges are the crystal's own, and leave out the face's states in the gap.", "The moments are sizes, for each element's outermost atoms, however deep those lie. Each is within a sphere whose radius is about 0.4 of its atom's shortest bond, so a change in that bond at the face changes the value by that alone.", "The cut isn't flat, but goes round some atoms.", "The cut breaks 5.8 Cr–O (1.97 Å) bonds per nm², for the two new faces together.", "With a U, the d or f electrons at a face may have several states, and no other was sought.", "The slab is bare and stoichiometric. A learned potential (PET-OMat) chose its cut and starting positions, from which r²SCAN+U relaxed it, with its middle held. A reconstruction may have been missed.", "The remaining notes are on the crystal's structure and ground state.", "In our tests on oxides, the gap in r²SCAN with a U missed measured ones by 0.5 eV on average, and was about as often too wide as too narrow.", "r²SCAN+U can choose the wrong magnetic order, or give one to a crystal that really has none."], "caution": "Some of these results are doubtful; see the notes after them.", "structure": {"cell": {"a": 7.241, "b": 7.049, "c": 7.232, "beta": 119.74}, "sites": [["Cr", "4c", 0.25, 0.25, 0], ["S", "4e", 0, 0.1339, 0.25], ["O", "8f", 0.0982, 0.2609, 0.1619], ["O", "8f", 0.1642, 0.0163, 0.4221], ["F", "4e", 0, 0.6636, 0.25]], "relaxed_in": "r²SCAN+U (U = 1 eV on Cr)", "starting_structure": "a calculated one, made by putting other elements into a structure from the Materials Project or the Crystallography Open Database and relaxing it with the learned potential PET-OMat", "slab": {"atoms": 70, "thickness_A": 23.4, "surface_cell": {"a": 5.05, "b": 7.2, "gamma": 70.2}}}, "values": {"surface_energy_J_per_m2": 0.68, "ionisation_energy_eV": 9.82, "electron_affinity_eV": 6.71, "ionisation_energy_hse06_eV": 10.98, "electron_affinity_hse06_eV": 6.28, "gap_at_face_eV": 1.93, "filled_surface_states_above_valence_top_eV": 0.85, "empty_surface_states_below_conduction_bottom_eV": 0.34, "tensile_surface_stress_averaged_over_directions_N_per_m": 0.7, "outer_atoms_move_out_from_slab_middle_A": {"O": -0.01}, "moment_within_spheres_of_topmost_atoms_μB": {"Cr": 2.38}, "their_moment_within_spheres_in_the_crystal_μB": {"Cr": 2.39}}, "ground_state": {"method": "r²SCAN+U", "program": "dft", "energy_above_hull_meV_per_atom": 0, "magnetic_order": "antiferromagnetic"}, "notes_on_the_results": {"notes": ["The surface stress isn't converged with thickness: a thinner slab gives 0.9 N/m.", "The remaining notes are on the crystal's structure and ground state.", "In rougher runs, whose k-points may differ, another magnetic order lies only 2.3 meV per Cr above the one that is given, and has a gap in r²SCAN+U that is about 0.4 eV narrower."]}, "run_times": {"this_property": ["The learned potential PET-OMat, first guess at the structure, which DFT may not use (14 atoms): 9 s on 4 vCPUs (AMD EPYC).", "The learned potential PET-OMat, screening and relaxations of candidate slabs, 4 runs: from 2.4 min (at most 96 atoms, 1 face) to 12 min (at most 96 atoms, 12 faces) on 16 vCPUs (AMD EPYC), summing to 22 min.", "r²SCAN+U relaxation in a fixed cell, 6 runs (spin-polarised, cell with vacuum): from 33 s (42 atoms, 12 k-points, 7 steps) to 2.4 min (70 atoms, 12 k-points, 6 steps) on 16 vCPUs, summing to 7.9 min.", "r²SCAN+U single point, 12 runs (spin-polarised): from 7 s (14 atoms, 72 k-points) to 1.9 min (70 atoms, 12 k-points, cell with vacuum) on 16 vCPUs, summing to 8.5 min.", "r²SCAN+U single point with band energies, 3 runs (spin-polarised, cell with vacuum): from 95 s (84 atoms, 9 k-points, bands at 20 k-points) to 3.2 min (70 atoms, 12 k-points, bands at 29 k-points) on 16 vCPUs (Intel Xeon), summing to 6.9 min.", "r²SCAN+U single point with band energies (14 atoms, 45 k-points, bands at 1 k-point, spin-polarised): 14 s on 4 vCPUs (Intel Xeon).", "HSE06 single point with band energies (14 atoms, 45 k-points, bands at 5 k-points, spin-polarised): 21 s on 16 vCPUs (AMD EPYC).", "HSE06 single point, 3 runs (spin-polarised, cell with vacuum): from 93 s (56 atoms, 4 k-points) to 4.0 min (42 atoms, 6 k-points) on 16 vCPUs, summing to 8.2 min.", "Together these used 14 vCPU-hours.", "These runs were for 3 cuts of its faces together."]}}